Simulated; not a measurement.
{"formula": "Cu3SbSe4", "space_group": "I-42m", "property": "electric field gradients and quadrupole couplings", "method": {"name": "r²SCAN", "program": "dft", "known_error": "In our tests on 74 crystals, 83 quadrupole couplings of various elements lay typically 10% from the measured ones, and within 25% four times in five, though small ones can be far off."}, "notes": ["The gradients are for atoms at rest. Vzz is the tensor's principal value of largest size. A coupling is the size of eQVzz/h, for the isotope's tabulated quadrupole moment Q (Stone, IAEA, INDC(NDS)-0833, 2021). A site's number counts its element's sites in the structure's order.", "Spin–orbit coupling is left out, which can move the gradients at and beside Sb. In our tests it moved some heavy elements' by next to nothing, and Bi's in Bi₂Se₃ by over half.", "The remaining notes are on the crystal's structure and ground state.", "r²SCAN puts Cu's and Ag's filled d levels too high, so such a compound's gap is typically 0.6 to 1.1 eV too narrow, and can close."], "caution": "Some of these results are doubtful; see the notes after them.", "structure": {"cell": {"a": 5.664, "c": 11.286}, "sites": [["Cu", "2a", 0, 0, 0], ["Cu", "4d", 0, 0.5, 0.25], ["Sb", "2b", 0, 0, 0.5], ["Se", "8i", 0.2343, 0.2343, 0.1337]], "relaxed_in": "r²SCAN", "starting_structure": "a measured one from the Crystallography Open Database"}, "values": {"sites": {"Cu1": {"Vzz_1e21_V_per_m2": 1.97, "asymmetry": 0.0, "Vzz_axis": "along c", "isotope": "63Cu", "quadrupole_coupling_size_MHz": 10.5, "highest_NQR_line_MHz": 5.25}, "Cu2": {"Vzz_1e21_V_per_m2": -1.5, "asymmetry": 0.0, "Vzz_axis": "along c", "isotope": "63Cu", "quadrupole_coupling_size_MHz": 7.95, "highest_NQR_line_MHz": 3.98}, "Sb": {"Vzz_1e21_V_per_m2": 0.44, "asymmetry": 0.0, "isotope": "121Sb", "quadrupole_coupling_size_MHz": 5.75, "highest_NQR_line_MHz": 1.73}, "Se": {"Vzz_1e21_V_per_m2": 34.4, "asymmetry": 0.07}}}, "ground_state": {"method": "r²SCAN", "program": "dft", "energy_above_hull_meV_per_atom": 0, "magnetic_order": "none"}, "notes_on_the_results": {"notes": ["By Löwdin's projections, Cu1's d orbitals hold 9.77 electrons, and dxy + dx²−y² − (dxz + dyz)/2 − dz² is +0.05, with z along the axis of Vzz; Cu2's d orbitals hold 9.77 electrons, and dxy + dx²−y² − (dxz + dyz)/2 − dz² is −0.04, with z along the axis of Vzz. These counts move charge from anions to cations, so they compare only between sites with like neighbours, and to about 0.03 electron. A positive imbalance makes Vzz more positive, but uneven p orbitals, which aren't counted, often outweigh it.", "At Sb and Se, a coarser mesh of k-points may change the gradient by up to a quarter, or by 0.04 × 10²¹ V/m² where it is small.", "The remaining notes are on the crystal's structure and ground state.", "Learned potentials relaxed some other structures of this formula and put them higher, and DFT didn't calculate them, so one may still be lower."]}, "run_times": {"this_property": ["r²SCAN single point with electric field gradients (8 atoms, 2,304 k-points): 27 s on 16 vCPUs (Intel Xeon).", "r²SCAN single point with electric field gradients (8 atoms, 1,024 k-points): 27 s on 4 vCPUs (AMD EPYC).", "r²SCAN single point (8 atoms, 600 k-points): 28 s on 4 vCPUs (AMD EPYC).", "Together these used 11 vCPU-minutes."]}}